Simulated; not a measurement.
{"formula": "BiInSe", "space_group": "Pnma", "property": "vacancy", "of": {"defect": "Bi vacancy", "charge": 0}, "method": {"name": "r²SCAN+rVV10 supercell, relaxed in a fixed cell", "program": "dft", "known_error": "In 25 pure metals the vacancy's energy was 0.3 eV from the measured one on average and up to 1.1 eV off, and five vacancies other than O's in compounds with a gap were 0.2 to 1.1 eV too low; no alloy or metallic compound was checked, and of magnetic compounds only two oxides, whose O vacancies were 0.3 and 0.9 eV too high."}, "notes": ["It is in a supercell of 72 atoms that repeats every 10.1 Å.", "In the compound the chemical potential of Bi is at most its element's, and wherever it is lower, the vacancy costs less by as much.", "Only the neutral defect was calculated, though in a crystal with a gap a charged one may cost less.", "The values leave out spin–orbit coupling.", "The remaining notes are on the crystal's structure and ground state.", "The ground state's two gaps alone don't show whether spin–orbit coupling has inverted the bands.", "Without spin–orbit coupling, the gap in r²SCAN+rVV10 of a compound of Pb, Bi or Po can be far wider than the real one, as it is in PbTe and Bi₂Te₃.", "With spin–orbit coupling a gap in r²SCAN+rVV10 is usually too narrow, unless the bands are inverted, so it needn't be nearer the real one than the gap without."], "structure": {"cell": {"a": 17.148, "b": 4.23, "c": 5.072}, "sites": [["Bi", "4c", 0.0339, 0.25, 0.1787], ["In", "4c", 0.1736, 0.25, 0.8631], ["Se", "4c", 0.3196, 0.25, 0.0341]], "relaxed_in": "r²SCAN+rVV10", "starting_structure": "a guess, made by putting other elements into another crystal's structure, and relaxing or resizing it with learned potentials"}, "values": {"formation_energy_with_its_atom_put_in_its_element_eV": 1.91, "the_same_with_no_atom_moved_eV": 2.27, "element_as": "rhombohedral Bi (space group R-3m)", "change_of_net_moment_muB": 1.0}, "ground_state": {"method": "r²SCAN+rVV10", "program": "dft", "energy_above_hull_meV_per_atom": 0, "magnetic_order": "none"}, "notes_on_the_results": {"notes": ["Relaxing moves the nearest atoms: 1 In by 0.54 Å inwards; 2 Bi by 0.16 Å inwards. The distances that shorten by 0.4 Å or more, to under 3.6 Å, are 2 Bi–In from 4.15 to 3.39 Å.", "The crystal's gap in r²SCAN+rVV10 is 0.84 eV, and the vacancy leaves no level deep in it, and no free electrons or holes. Its empty levels lie down to about 0.2 eV under the conduction band, and its filled levels lie up to about 0.2 eV above the valence band, so any electrons that it frees lie there or lower.", "A learned potential (PET-OMat) gave DFT its first guess, and found no other low minimum by pushing the atoms around this vacancy. DFT also started from the undistorted crystal, and that gave the form that counts. Also relaxed: the same site from its first guess, 0.09 eV higher (its largest move is Bi's 0.40 Å, its shortest new contact is Bi–Bi at 3.43 Å and its highest filled level lies about 0.3 eV above the valence band)."]}, "run_times": {"this_property": ["The learned potential PET-OMat, relaxations of a supercell with a vacancy (71 atoms, 1 defect position): 38 s on 16 vCPUs (AMD EPYC).", "r²SCAN+rVV10 relaxation in a fixed cell, 5 runs (8 k-points): from 53 s (72 atoms, 6 steps) to 4.4 min (71 atoms, spin-polarised, 4 steps) on 16 vCPUs, summing to 14 min.", "r²SCAN+rVV10 single point, 8 runs (71 atoms, spin-polarised): from 69 s (8 k-points) to 5.9 min (24 k-points) on 16 vCPUs, summing to 29 min.", "r²SCAN+rVV10 single point, 2 runs (12 atoms): 19 s (48 k-points) and 39 s (144 k-points) on 4 vCPUs (Intel Xeon).", "Together these used 12 vCPU-hours.", "Its runs, timed or not, include those on the perfect crystal, but not any shared ones behind its element's energy."]}}